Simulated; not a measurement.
{"material": "amorphous Hf₅₃Y₄₇ oxynitride with 22% N", "nominal_atomic_percent": {"Hf": 20.46, "N": 13.51, "O": 47.89, "Y": 18.15}, "how_its_cells_were_made": "The learned potential PET-MAD-S 1.6 cooled 6 melts of about 101 atoms (starting temperature 4400 to 4500 K) at 98 to 300 K/ps, with its pressure corrected to DFT's, to 45% of their starting temperature, and then to 300 K in a few ps. VASP, in r²SCAN+rVV10 without spin, then relaxed each glass's atoms and volume at 0 K. Springs kept the hot anions from pairing. So fast a quench leaves more disorder than a real glass has, and the composition may really crystallise or unmix.", "cell": "Number 4 of 6. One cell's values scatter about the glass's.", "atoms_in_the_cell": {"Hf": 21, "N": 14, "O": 48, "Y": 18}, "structure": {"method": "A learned potential's quench, last relaxed in r²SCAN+rVV10 by our DFT code.", "cubic_cell_side_angstrom": 11.2, "positions_angstrom": {"Hf": [[2.73, 0.82, 2.33], [4.77, 7.0, 4.87], [10.56, 1.37, 0.22], [1.63, 9.52, 3.97], [1.15, 6.7, 2.06], [2.73, 1.67, 5.47], [4.22, 8.68, 1.56], [8.46, 3.37, 2.98], [7.66, 0.0, 1.0], [1.28, 9.95, 7.96], [10.36, 6.29, 7.66], [1.75, 7.34, 6.45], [7.03, 8.41, 10.79], [4.39, 10.91, 10.13], [8.29, 1.2, 5.57], [7.94, 3.81, 7.87], [6.78, 9.16, 3.7], [2.76, 4.03, 3.12], [1.52, 10.1, 0.19], [10.88, 1.16, 3.13], [2.81, 4.49, 7.35]], "N": [[5.76, 8.73, 5.52], [9.32, 4.73, 6.72], [0.9, 0.62, 1.42], [7.92, 1.8, 7.55], [2.82, 11.17, 4.25], [7.5, 4.53, 1.65], [0.16, 8.27, 8.05], [4.76, 1.32, 5.76], [9.94, 2.48, 1.85], [3.52, 9.16, 10.86], [10.41, 6.02, 9.64], [0.46, 8.42, 0.66], [7.2, 2.6, 4.5], [1.08, 5.45, 7.28]], "O": [[7.46, 11.01, 4.23], [5.37, 1.68, 10.05], [2.55, 9.83, 2.06], [2.98, 5.36, 9.4], [1.27, 2.84, 6.58], [8.17, 4.06, 9.83], [1.47, 2.28, 3.64], [5.22, 4.27, 0.03], [0.35, 2.71, 10.19], [1.33, 5.3, 3.66], [6.11, 7.76, 9.07], [3.09, 7.03, 1.78], [4.01, 2.34, 2.93], [8.64, 8.3, 4.08], [8.31, 9.37, 9.44], [0.02, 5.48, 1.02], [11.02, 0.16, 7.68], [5.54, 7.6, 3.01], [10.89, 10.73, 10.32], [6.91, 1.59, 1.8], [0.37, 7.99, 3.31], [2.23, 11.01, 9.52], [2.43, 0.34, 6.98], [5.15, 10.66, 8.19], [4.43, 5.15, 3.56], [3.64, 6.19, 6.51], [3.27, 3.71, 5.39], [3.24, 2.78, 8.51], [9.53, 11.09, 1.72], [5.27, 10.23, 2.64], [2.96, 8.59, 7.72], [1.15, 9.39, 5.94], [6.17, 10.28, 11.01], [8.66, 7.44, 0.24], [9.97, 1.94, 4.79], [11.0, 6.96, 5.65], [5.98, 3.88, 7.41], [8.72, 7.56, 6.93], [8.51, 10.45, 6.67], [2.94, 8.08, 4.75], [2.5, 4.1, 1.16], [9.52, 4.77, 3.87], [3.54, 0.83, 0.47], [10.89, 10.4, 3.92], [8.52, 1.08, 10.7], [7.63, 9.25, 1.68], [6.4, 5.86, 5.25], [5.44, 7.4, 0.35]], "Y": [[1.24, 1.7, 8.39], [5.5, 3.85, 5.23], [8.51, 6.24, 5.09], [11.18, 4.24, 5.3], [9.17, 5.35, 0.24], [5.5, 1.71, 7.83], [5.67, 1.04, 3.64], [4.01, 7.37, 9.49], [9.1, 0.11, 8.68], [10.09, 9.08, 5.81], [6.9, 2.95, 11.19], [4.06, 10.15, 6.23], [3.64, 3.05, 10.72], [10.3, 8.29, 10.08], [9.87, 8.98, 2.25], [7.07, 8.86, 7.44], [0.96, 4.91, 10.32], [5.53, 5.61, 1.68]]}}, "density": {"method": "The volume that VASP's r²SCAN+rVV10 gave after the learned potential's quench.", "known_error": "It was 4% from the measured density (root mean square) in 45 oxide glasses and dense films.", "g_per_cm3": 7.46}, "thermal_conductivity": {"method": "Calculated by the harmonic theory of Allen and Feldman, in r²SCAN+rVV10 without spin, by our plane-wave PAW DFT code. That relaxed the cell's atoms again at its volume, to 0.003 eV/Å, and found its force constants by perturbation theory, at 500 eV and Γ. They were interpolated to 4×4×4 wavevectors, with the long-ranged forces of the Born charges. A mode's diffusivity sums its couplings to the others by the heat flux, and we gave that sum's delta function a Gaussian's standard deviation of 1 meV, which is four spacings of the lower half of the modes. The modes have Bose–Einstein statistics, and the structure is frozen at every temperature. Anharmonicity, the long free paths of sound waves, any electrons' heat and a film's interfaces are left out.", "known_error": "It usually reads low, and it failed its check on films. For about 55 bulk oxide glasses at room temperature, it gave a median 0.8 of the measured value, and 0.65 to 1.1 for eight in ten. About a quarter of those were measured as diffusivities, which we multiplied by our own heat capacities. For 19 oxide and nitride films the median was 0.8 too, but that range was 0.5 to 1.6, and it predicted the changes between one laboratory's films no better than assuming none. In–Zn and In–Ga–Zn oxides read 0.45 to 0.75, and no oxide of Hf or Zr could be checked. Other temperatures are nearly unchecked, and the cold values can be much lower still, as Si₃N₄'s was at 100 K.", "cautions": ["Some of these results are doubtful; see the notes after them."], "at_300_k_w_per_m_k": 0.802, "along_x_y_and_z_at_300_k_w_per_m_k": [0.814, 0.799, 0.792], "by_temperature_w_per_m_k": {"100 K": 0.419, "150 K": 0.566, "200 K": 0.673, "250 K": 0.748, "300 K": 0.802, "400 K": 0.867, "500 K": 0.903, "600 K": 0.924}, "notes_on_the_results": {"cautions": ["In this cell, the Bragg reflections are near or over our limit for a glass, so there may be some crystalline order."]}}, "dielectric_response": {"method": "Perturbation theory in r²SCAN+rVV10 by our DFT code, on a shifted 2×2×2 mesh, with the ions' part from the harmonic modes at Γ. One soft mode can dominate that part in a cell.", "known_error": "These weren't themselves checked against measurements. In 356 oxide cells both constants were a median 2% above those of a method in VASP, whose static constant erred by about 25% against measured oxides. That one was 1.6 to 1.8 times too high for five of nine films with much La or Zr, and only 0.4 to 0.6 of the four highest measured constants, those of Nb₂O₅, SrTa₂O₆, LaLuO₃ and a bismuth borate.", "electronic_dielectric_constant": 4.69, "static_dielectric_constant": 20.1, "mean_born_charges_e": {"Hf": 4.63, "N": -3.08, "O": -2.55, "Y": 3.8}}, "notes_on_the_results": {"remarks": ["1 of the 6 melts showed Bragg peaks at first, and ended amorphous only when cooled again, faster."]}, "run_times": ["r²SCAN+rVV10 relaxation, perturbation theory with a field and Allen–Feldman sums in our DFT code (101 atoms): 882 s on 16 vCPUs (AMD EPYC)."]}